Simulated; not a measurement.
{"formula": "WO3", "space_group": "P2_1/c", "property": "relaxed structure and formation energy", "method": {"name": "r²SCAN", "program": "our DFT code", "known_error": "On oxides and halides in our tests, it missed measured formation enthalpies by 0.07 eV per atom and volumes by 1% on average. Its competing phases and elements may have used one too. Put on one zero, their energies agreed within 0.13 meV per atom in nine of ten, but about one magnetic run in fifty ended in another state."}, "notes": ["The values with spin–orbit coupling rest on a further run, with no atom moved. All the others leave it out. In our tests on six compounds, our DFT code and VASP differed by 0.01 eV per atom on average in the coupling's effect on the formation energy.", "The hull is built from a list of measured and predicted phases of these elements, in the same method. Most of those were relaxed by a learned potential and then loosely by DFT, which in a few left the potential's cell as it was.", "In our tests the cohesive energies of 22 transition metals missed by 0.4 eV per atom on average, and a compound carries its elements' errors in proportion.", "A label such as W1 counts that element's sites, in the structure's order.", "The formation energy is relative to bcc W and O₂ molecules.", "The gap in r²SCAN is typically 20 to 30% too narrow, by our tests."], "values": {"formation_energy_eV_per_atom": -2.313, "energy_above_hull_meV_per_atom": 0, "cohesive_energy_eV_per_atom": 6.44, "band_gap_eV": 2.04, "gap_is_direct": true, "least_direct_gap_eV": 2.04, "density_g_per_cm3": 7.18, "volume_Å3_per_atom": 13.41, "magnetic_order": "none", "formation_energy_with_spin_orbit_eV_per_atom": -2.298, "band_gap_with_spin_orbit_eV": 1.96, "least_direct_gap_with_spin_orbit_eV": 1.96, "dimensions_of_bonding": 3, "is_polar": false, "nearest_neighbours_Å": {"W–O": 1.76}, "neighbours": {"W1 and W2": "6 O at 1.76 to 2.17 Å [WO₆ octahedron, uneven bonds, angles 79 to 101°]", "O1, O2, O3 and O6": "2 W (1 at 1.76 to 1.79 and 1 at 2.07 to 2.17 Å) (158 to 166° apart)", "O4 and O5": "2 W at 1.88 to 1.91 Å (158 to 161° apart)"}, "shortest_distances_of_other_pairs_Å": {"W–W": 3.72}, "lowest_mixture_of_other_formulas": [{"formula": "W25O73", "space_group": "P2/c", "share_of_atoms": 0.98, "formation_energy_eV_per_atom": -2.31, "structure_is_from": "the Materials Project"}, {"formula": "O2", "space_group": "C2/m", "share_of_atoms": 0.02, "formation_energy_eV_per_atom": -0.028, "structure_is_from": "the Materials Project"}], "energy_above_that_mixture_meV_per_atom": -48}, "measured": ["Measured at an unlisted temperature: a = 7.306 Å, b = 7.540 Å, c = 10.527 Å and β = 133.06° (Loopstra and Rietveld, Acta Crystallographica B 25, 1420, 1969; COD 2106382). The relaxed volume is 1.3% larger. In the measured cell, the relaxed fractional coordinates put every atom within 0.08 Å of its measured place.", "The measured enthalpy of formation is −2.183 eV per atom, at room temperature, taken here to be of the form with space group P2_1/c (quoted by Friedrich et al., arXiv:1811.08952, 2018).", "The measured optical gap is 2.75 eV, taking the transition as indirect, at an unstated temperature, from a Tauc plot of photocurrent, on a nanoporous film, taken here to be of the form with space group P2_1/c (Syrek et al., ACS Applied Materials & Interfaces, 2024).", "The measured heat capacity is 18.45 J/(K·mol of atoms), at 298 K (quoted by the CRC Handbook of Chemistry and Physics, 2000).", "The measured standard entropy is 18.98 J/(K·mol of atoms), at 298 K (quoted by the CRC Handbook of Chemistry and Physics, 2000).", "A measured enthalpy of formation is usually for about 298 K, and from the elements in their standard states. It includes zero-point motion and the heat that the compound and its elements take up from 0 K, which a calculated formation energy leaves out.", "Measured: band gap 2.75 eV.", "Measured: band gap 2.8 eV (n-type).", "Measured: band gap 2.7 eV (indirect).", "Measured: cohesive energy 2439.8 kJ/mol (atomisation enthalpy at 298 K).", "Measured: cohesive energy 2439.8 kJ/mol (enthalpy of atomisation at 298.15 K).", "Measured: density 7.13 g/cm³.", "Measured: density 7.2 g/cm³ (monoclinic).", "Measured: density 7.16 g/cm³.", "Measured: formation enthalpy -201.45 kcal/mol (298 K, yellow form).", "Measured: formation enthalpy -842.7 kJ/mol (monoclinic, 298 K).", "Measured: smallest direct gap 3.5 eV (direct optical gap, photoelectrochemical).", "Measured: volume 13.22 Å³/atom (diffraction).", "Measured: volume 13.24 Å³/atom (diffraction)."], "structure": {"cell": {"a": 7.341, "b": 7.554, "c": 10.603, "beta": 133.12}, "sites": [["W", "4e", 0.0331, 0.0301, 0.2807], ["W", "4e", 0.4688, 0.5255, 0.7168], ["O", "4e", 0.0229, 0.2406, 0.7353], ["O", "4e", 0.2134, 0.0106, 0.9951], ["O", "4e", 0.2238, 0.0355, 0.5055], ["O", "4e", 0.2787, 0.5339, 0.2787], ["O", "4e", 0.2801, 0.5336, 0.7807], ["O", "4e", 0.5026, 0.7405, 0.2206]], "relaxed_in": "r²SCAN", "before_relaxation": {"source": "a measured one from the Crystallography Open Database", "space_group": "P2_1/c", "cell": {"a": 7.306, "b": 7.54, "c": 10.527, "beta": 133.06}, "sites": [["W", "4e", 0.0269, 0.0353, 0.2807], ["W", "4e", 0.4606, 0.5269, 0.7141], ["O", "4e", 0.0219, 0.2432, 0.7318], ["O", "4e", 0.2088, 0.016, 0.9944], ["O", "4e", 0.2219, 0.0383, 0.5046], ["O", "4e", 0.2813, 0.5364, 0.2839], ["O", "4e", 0.2919, 0.535, 0.7894], ["O", "4e", 0.4992, 0.7395, 0.2152]]}}, "notes_on_the_results": {"notes": ["DFT reaches this structure both by itself and after a learned potential has taken the relaxation's first steps. No distortion of lower symmetry was looked for, except any that an order of spins or orbitals brings, so the crystal may be unstable against one.", "Through its 6 O, each W shares corners with 6 W (W–O–W 158 to 166°).", "The strongest bonds, judged by their lengths, form a three-dimensional network, which would be layers without the W–O bonds of 2.16 Å or more.", "Another structure of this formula, a measured one (COD 2106293) in space group P-1, is level with the crystal, and has nearly the same volume.", "No moments survive from a start with parallel spins.", "The band gap is direct, at Γ."]}, "run_times": {"relaxation_and_ground_state": ["The learned potential PET-MAD, first guess at the structure, which DFT may not use (32 atoms): 19 s on 4 vCPUs (Intel Xeon).", "Our DFT code, r²SCAN single point, 3 runs (32 atoms): from 7 s (24 k-points, spin-polarised) to 20 s (96 k-points) on 16 vCPUs, summing to 38 s.", "Our DFT code, r²SCAN single point (32 atoms, 3×3×3 k-mesh): 14 s on 4 vCPUs (AMD EPYC).", "Our DFT code, r²SCAN relaxation, 2 runs (32 atoms, 3×3×3 k-mesh): 10 s (6 steps) and 35 s (9 steps) on 16 vCPUs (Intel Xeon).", "Our DFT code, r²SCAN single point with band energies, 2 runs (32 atoms, 3×3×3 k-mesh): 6 s (bands at 5 k-points) and 8 s (bands at 46 k-points) on 16 vCPUs (AMD EPYC).", "Our DFT code, r²SCAN+SOC single point with band energies (32 atoms, 3×3×3 k-mesh, bands at 11 k-points): 22 s on 16 vCPUs (Intel Xeon).", "Together these used 34 vCPU-minutes."]}}